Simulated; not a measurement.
{"material": "amorphous Zr₅₁Al₃₀Y₁₉ oxide", "nominal_atomic_percent": {"Al": 10.89, "O": 63.7, "Y": 6.9, "Zr": 18.51}, "how_its_cells_were_made": "The learned potential PET-MAD-S 1.6 cooled 6 melts of about 101 atoms (starting temperature 3700 to 4200 K) at 80 to 92 K/ps, with its pressure corrected to DFT's, to 45% of their starting temperature, and then to 300 K in a few ps. VASP, in r²SCAN+rVV10 without spin, then relaxed each glass's atoms and volume at 0 K. Springs kept the hot anions from pairing. So fast a quench leaves more disorder than a real glass has, and the composition may really crystallise or unmix.", "cell": "Number 1 of 6. One cell's values scatter about the glass's.", "atoms_in_the_cell": {"Al": 11, "O": 65, "Y": 7, "Zr": 19}, "structure": {"method": "A learned potential's quench, last relaxed in r²SCAN+rVV10 by our DFT code.", "cubic_cell_side_angstrom": 10.872, "positions_angstrom": {"Al": [[0.68, 0.52, 4.63], [6.31, 10.69, 2.09], [1.65, 5.8, 9.51], [0.82, 0.6, 1.15], [9.33, 2.58, 1.49], [4.84, 5.37, 5.73], [5.22, 7.77, 6.38], [4.08, 5.13, 8.34], [5.71, 10.37, 5.05], [8.29, 8.73, 5.7], [6.34, 3.8, 8.11]], "O": [[10.68, 3.57, 2.09], [6.94, 10.8, 3.76], [8.89, 5.92, 10.06], [4.92, 4.01, 7.06], [6.21, 6.27, 6.61], [10.37, 1.98, 4.86], [5.9, 3.98, 1.43], [3.31, 2.67, 3.35], [3.6, 1.72, 7.18], [1.96, 1.75, 5.28], [10.57, 4.74, 7.54], [9.24, 8.05, 4.36], [3.68, 6.32, 7.03], [9.24, 10.63, 8.91], [8.66, 8.89, 1.58], [9.95, 1.02, 1.09], [3.44, 6.31, 9.57], [5.41, 8.15, 8.23], [8.53, 3.16, 0.03], [8.22, 2.46, 2.87], [1.09, 6.97, 5.36], [4.39, 0.73, 4.9], [3.77, 8.71, 10.4], [8.0, 8.53, 10.09], [4.03, 7.1, 2.1], [8.65, 4.77, 4.84], [7.91, 4.55, 7.91], [6.29, 6.82, 10.67], [4.22, 2.03, 9.99], [1.29, 6.81, 0.08], [8.87, 7.95, 7.17], [9.91, 6.48, 1.97], [1.27, 1.56, 10.62], [9.39, 2.37, 7.99], [10.19, 10.56, 3.75], [5.43, 4.6, 9.41], [8.68, 10.45, 6.04], [4.65, 9.53, 3.65], [2.42, 4.36, 8.43], [0.05, 9.76, 0.76], [1.41, 9.06, 9.35], [1.32, 6.9, 8.12], [1.47, 5.24, 3.07], [1.24, 8.13, 2.49], [6.08, 0.18, 6.79], [2.67, 4.31, 0.58], [2.11, 10.2, 4.31], [7.47, 0.52, 0.97], [0.36, 4.31, 5.21], [1.21, 1.29, 2.81], [3.65, 8.82, 6.25], [0.77, 10.5, 6.45], [3.42, 10.28, 8.23], [4.66, 6.89, 4.72], [5.02, 0.96, 1.85], [5.44, 4.07, 4.63], [0.47, 4.48, 10.14], [7.05, 6.44, 2.46], [6.49, 8.73, 5.44], [6.06, 9.07, 1.43], [2.94, 4.47, 5.42], [7.92, 2.12, 5.85], [2.44, 10.53, 1.36], [6.62, 2.15, 8.6], [6.22, 10.66, 9.65]], "Y": [[10.26, 6.05, 4.18], [10.62, 9.19, 7.87], [6.21, 2.26, 0.24], [7.49, 6.75, 8.36], [7.02, 4.32, 3.3], [2.68, 7.99, 4.18], [4.63, 5.51, 0.59]], "Zr": [[10.27, 8.85, 2.73], [4.89, 0.77, 8.47], [3.14, 8.16, 8.4], [3.99, 2.75, 5.41], [2.77, 10.85, 6.32], [1.5, 5.43, 6.59], [8.15, 7.04, 0.72], [5.78, 8.8, 10.23], [5.58, 7.78, 3.02], [1.92, 8.77, 0.45], [8.62, 1.02, 4.31], [3.34, 0.61, 2.97], [2.42, 2.94, 10.06], [8.92, 10.34, 0.06], [9.48, 4.07, 9.3], [1.35, 3.23, 3.71], [0.67, 5.32, 1.3], [8.02, 0.85, 7.58], [9.53, 3.53, 6.18]]}}, "density": {"method": "The volume that VASP's r²SCAN+rVV10 gave after the learned potential's quench.", "known_error": "It was 4% from the measured density (root mean square) in 45 oxide glasses and dense films.", "g_per_cm3": 4.77}, "thermal_conductivity": {"method": "Calculated by the harmonic theory of Allen and Feldman, in r²SCAN+rVV10 without spin, by our plane-wave PAW DFT code. That relaxed the cell's atoms again at its volume, to 0.003 eV/Å, and found its force constants by perturbation theory, at 500 eV and Γ. They were interpolated to 4×4×4 wavevectors, with the long-ranged forces of the Born charges. A mode's diffusivity sums its couplings to the others by the heat flux, and we gave that sum's delta function a Gaussian's standard deviation of 1.2 meV, which is four spacings of the lower half of the modes. The modes have Bose–Einstein statistics, and the structure is frozen at every temperature. Anharmonicity, the long free paths of sound waves, any electrons' heat and a film's interfaces are left out.", "known_error": "It usually reads low, and it failed its check on films. For about 55 bulk oxide glasses at room temperature, it gave a median 0.8 of the measured value, and 0.65 to 1.1 for eight in ten. About a quarter of those were measured as diffusivities, which we multiplied by our own heat capacities. For 19 oxide and nitride films the median was 0.8 too, but that range was 0.5 to 1.6, and it predicted the changes between one laboratory's films no better than assuming none. In–Zn and In–Ga–Zn oxides read 0.45 to 0.75, and no oxide of Hf or Zr could be checked. Other temperatures are nearly unchecked, and the cold values can be much lower still, as Si₃N₄'s was at 100 K.", "at_300_k_w_per_m_k": 0.975, "along_x_y_and_z_at_300_k_w_per_m_k": [0.92, 1.01, 0.993], "by_temperature_w_per_m_k": {"100 K": 0.453, "150 K": 0.65, "200 K": 0.795, "250 K": 0.9, "300 K": 0.975, "400 K": 1.07, "500 K": 1.12, "600 K": 1.15}}, "dielectric_response": {"method": "Perturbation theory in r²SCAN+rVV10 by our DFT code, on a shifted 2×2×2 mesh, with the ions' part from the harmonic modes at Γ. One soft mode can dominate that part in a cell.", "known_error": "These weren't themselves checked against measurements. In 356 oxide cells both constants were a median 2% above those of a method in VASP, whose static constant erred by about 25% against measured oxides. That one was 1.6 to 1.8 times too high for five of nine films with much La or Zr, and only 0.4 to 0.6 of the four highest measured constants, those of Nb₂O₅, SrTa₂O₆, LaLuO₃ and a bismuth borate.", "electronic_dielectric_constant": 3.96, "static_dielectric_constant": 16.6, "mean_born_charges_e": {"Al": 2.95, "O": -2.35, "Y": 3.85, "Zr": 4.91}}, "run_times": ["r²SCAN+rVV10 relaxation, perturbation theory with a field and Allen–Feldman sums in our DFT code (102 atoms): 519 s on 16 vCPUs (AMD EPYC)."]}